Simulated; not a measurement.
{"formula": "CaScBi", "space_group": "P4/nmm", "property": "altermagnetism and spin splitting", "method": {"name": "r²SCAN+rVV10", "program": "dft", "known_error": "Its classing of a given order agreed with a second analysis for all 137 antiferromagnets in our tests, so it is as sure as the calculated order and structure."}, "notes": ["The values leave out spin–orbit coupling.", "The remaining notes are on the crystal's structure and ground state.", "r²SCAN+rVV10 can give a metal moments that are too large, or that the real one lacks, and can choose the wrong order."], "caution": "The crystal's structure or ground state is in some doubt; see the notes after the results.", "values": {"is_altermagnet": false, "largest_spin_moment_within_a_sphere_μB": 0.65}, "structure": {"origin_choice": 2, "cell": {"a": 4.511, "c": 8.365}, "sites": [["Ca", "2c", 0.25, 0.25, 0.3446], ["Sc", "2a", 0.75, 0.25, 0], ["Bi", "2c", 0.25, 0.25, 0.7404]], "relaxed_in": "r²SCAN+rVV10", "starting_structure": "a calculated one from the Alexandria database"}, "ground_state": {"method": "r²SCAN+rVV10", "program": "dft", "energy_above_hull_meV_per_atom": 38, "magnetic_order": "antiferromagnetic"}, "notes_on_the_results": {"notes": ["In the calculated order, spins are parallel out to 7.13 Å, and opposed in half of the Sc–Sc pairs at 8.37 Å and in half at 8.95 Å. The real crystal's pattern can be another.", "It isn't an altermagnet, since a translation takes one spin's atoms to the other's, which makes the two spins' bands the same at every k-point. None of the orders that were searched is one.", "The remaining notes are on the crystal's structure and ground state.", "The crystal lies 38 meV per atom above another structure of this formula, one from Alexandria in space group I4/mmm.", "In its magnetic order, a distortion shifts atoms by up to 0.03 Å, which is averaged out in the structure that is given."]}}